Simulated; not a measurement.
{"formula": "YB12", "space_group": "Fm-3m", "property": "lattice thermal conductivity", "of": {"temperature_K": 300}, "method": {"name": "the phonons' Boltzmann equation with three-phonon, four-phonon and isotope scattering but none by electrons, and wave-like tunnelling between branches, on forces from r²SCAN", "program": "The DFT code, phono3py 4.13 and FourPhonon 1.3, with our own scripts for the force constants", "known_error": "In our test on six metals, against the lattice's part in published calculations that have the electrons' scattering, three came within 15% and three were about 2 to 4 times too high, and four carbides and nitrides that we checked for their high values were 4 to 9 times too high."}, "notes": ["The conductivity is a mean over directions, for the perfect lattice as it is at 0 K, whether or not that survives to this temperature.", "The force constants were fitted to the forces in 46 randomly displaced supercells, without the long-range forces of Born charges, which need a gap.", "In r²SCAN the crystal has no gap, or one of under 0.1 eV. Heat that electrons carry, which is most of a good metal's, is left out, and so is their scattering of phonons. In our test, InAs, InSb and black phosphorus, whose calculated gaps are under 0.1 eV, came within 13% of their measured conductivities. Cu, TiC and θ-TaN came within 15% of the lattice's part in published calculations that have that scattering, but W was 4 times as high. Al was about 2 to 3.5 times as high as published even without it.", "The strongest bonds set the cubic forces' share, which says little of a loosely held atom.", "The carriers' medians are weighted by the heat that each mode carries, and that of the free path needn't be the product of the other two. These medians follow whichever modes still carry the heat, so more scattering can raise them.", "Branches are counted from the lowest at each wavevector.", "The phonons' mesh has 729 wavevectors, and a listed mode's share of the heat is that of all its equivalent wavevectors together. The modes nearest Γ also stand for the longer waves that the mesh misses, so their shares, and those of the lowest frequencies, depend on the mesh.", "Tunnelling between branches is in the conductivity, and is left out of the shares of the heat and of the medians. Tunnelling isn't calculated again for any figure in grains, with one isotope or without four-phonon scattering.", "The grains' walls are taken to scatter every phonon.", "The heat capacity and the diffusivity too are the vibrations' alone.", "The supercells' electrons are smeared by 0.2 eV, which weakens any anomaly that comes from the Fermi surface.", "Wavevectors q are in the reciprocal axes of the conventional cell."], "values": {"conductivity_W_per_m_K": 30, "isotopically_pure_conductivity_W_per_m_K": 32, "conductivity_in_100_nm_grains_W_per_m_K": 18, "lattice_thermal_diffusivity_mm2_per_s": 12, "isochoric_heat_capacity_MJ_per_m3_K": 2.63, "heat_carriers": {"median_free_path_nm": 45, "median_speed_km_per_s": 6.5, "median_lifetime_ps": 9.0, "percent_of_heat_capacity_that_carries_half_the_heat": 1.3}, "frequency_below_which_heat_is_carried_cm-1": {"50%": 143, "90%": 462}, "percent_of_heat_by_frequency_cm-1": {"0 to 100": 19, "100 to 200": 39, "200 to 300": 12, "300 to 400": 13, "400 to 500": 8, "500 to 600": 4, "over 600": 4}, "percent_of_heat_by_branch": {"1": 17, "2": 20, "3": 21, "4": 1, "5": 7, "6": 4, "7 to 39": 30}, "modes_that_carry_the_most_heat": [{"branch": 3, "at": "q = (1/9, 1/9, 1/9)", "equivalent_wavevectors": 8, "frequency_cm-1": 103, "speed_km_per_s": 10, "lifetime_ps": 40, "percent_of_heat": 11.3}, {"branch": 3, "at": "q = (2/9, 0, 0)", "equivalent_wavevectors": 6, "frequency_cm-1": 108, "speed_km_per_s": 9.8, "lifetime_ps": 39, "percent_of_heat": 6.8}, {"branch": 2, "at": "q = (2/9, 0, 0)", "equivalent_wavevectors": 6, "frequency_cm-1": 80, "speed_km_per_s": 7.3, "lifetime_ps": 47, "percent_of_heat": 4.6}, {"branch": 1, "at": "q = (2/9, 0, 0)", "equivalent_wavevectors": 6, "frequency_cm-1": 80, "speed_km_per_s": 7.3, "lifetime_ps": 47, "percent_of_heat": 4.6}, {"branch": 2, "at": "q = (1/3, 1/9, 1/9)", "equivalent_wavevectors": 24, "frequency_cm-1": 117, "speed_km_per_s": 6.1, "lifetime_ps": 20, "percent_of_heat": 4.1}, {"branch": 2, "at": "q = (1/9, 1/9, 1/9)", "equivalent_wavevectors": 8, "frequency_cm-1": 61, "speed_km_per_s": 6.5, "lifetime_ps": 31, "percent_of_heat": 3.5}, {"branch": 1, "at": "q = (1/9, 1/9, 1/9)", "equivalent_wavevectors": 8, "frequency_cm-1": 61, "speed_km_per_s": 6.5, "lifetime_ps": 31, "percent_of_heat": 3.5}, {"branch": 1, "at": "q = (2/9, 2/9, 0)", "equivalent_wavevectors": 12, "frequency_cm-1": 91, "speed_km_per_s": 6.0, "lifetime_ps": 26, "percent_of_heat": 2.8}], "heat_capacity_weighted_anharmonic_linewidth_percent_of_frequency": 0.75, "cubic_forces_at_classical_thermal_displacements_percent_of_harmonic": 13, "four_phonon_percent_of_heat_carrying_phonons_scattering": 2, "tunnelling_percent_of_conductivity": 3}, "measured": ["Measured: thermal conductivity 27.2 W/(m K) (293 K)."], "structure": {"cell": {"a": 7.49}, "sites": [["Y", "4a", 0, 0, 0], ["B", "48i", 0.5, 0.1689, 0.1689]], "relaxed_in": "r²SCAN", "starting_structure": "a measured one from the Crystallography Open Database"}, "ground_state": {"method": "r²SCAN", "program": "dft", "energy_above_hull_meV_per_atom": 0, "magnetic_order": "none"}, "notes_on_the_results": {"notes": ["The conductivity would be 2% higher without four-phonon scattering, and 1% lower in the relaxation-time approximation.", "Our own correction for the longest sound waves, which phono3py's mesh samples poorly, gives 15% of the conductivity.", "A separate calculation of its harmonic spectrum, by frozen waves, found no imaginary mode at its own wavevectors."]}, "run_times": {"this_property": ["Drawing of randomly displaced supercells: 1 s on 4 vCPUs (AMD EPYC).", "r²SCAN single point, 50 runs: from 4 s (39 atoms, 50 k-points) to 31 s (65 atoms, 30 k-points) on 16 vCPUs, summing to 12 min.", "phono3py and FourPhonon, phonon Boltzmann transport with three-phonon scattering and randomly sampled four-phonon processes, after a fit of force constants to given forces (13 atoms, 729 three-phonon q-points): 68 s on 16 vCPUs (AMD EPYC).", "Together these used 3.5 vCPU-hours."]}}